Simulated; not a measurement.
{"material": "amorphous Nb₀.₇Ba₀.₃O₂.₀₅ on Ge", "family": "amorphous insulators on silicon, germanium and other cubic channels", "design": {"channel": "Ge", "host": "Nb", "guest": "Ba", "share": 0.3, "nitrogen": 0}, "what": "one periodic stack of amorphous Nb₀.₇Ba₀.₃O₂.₀₅ and Ge(001), with two interfaces", "formula": "Ba12Nb28Ge88O98", "method": "A stack is periodic, with two abrupt interfaces on Ge(001), and has no native oxide, interlayer, hydrogen or fixed charge. The insulator has just enough extra anions to take the electrons of the faces' cut bonds. The insulator was melted and quenched between the faces by the learned potential PET-MAD, with every mass set to 25 u, under restraints that keep the channel whole, its back bonds free of anions, the anions apart and the film unpolarised. Then r²SCAN relaxed it for up to about eight steps at one k-point, with the channel's inner planes held, and lined up the two sides by the potentials at their atoms. The insulator's edges are medians over 6 cells of the glass alone, which PET-MAD quenched and r²SCAN relaxed. They are from PBE0 with 1/ε∞ of exact exchange, in one snapshot of PET-MAD's zero-point and 300 K vibrations. The channel's edges are HSE06's at r²SCAN's lattice, with the valence edge raised as spin–orbit coupling raises r²SCAN's. The code is our DFT code, but for the channel's lattice and spin–orbit shift and the glass's ε∞, which are VASP's.", "check_against_measurements": {"summary": "This method failed its check, against internal photoemission from one group on 12 channels and photoemission from seven groups on silicon. Between channels, a change in the insulator's conduction edge over the channel's valence edge was 0.68 eV off (root mean square), where 0.5 was allowed and predicting no change gives 0.70. A change of insulator was 0.69 eV off for electrons, against 0.64, and 0.87 for holes, against 0.92. Without silica, both were about twice as far off as predicting no change. Against internal photoemission, the conduction edges of insulators other than silica lay 0.5 eV too low on silicon, on average, and 0.5 eV too high on germanium. Barriers for holes were 0.7 eV too high on average, and Al₂O₃'s and HfO₂'s on silicon 0.9 to 2.3 eV too high. Nine of the alloy channels weren't compared, SiGe among them. The channel's gap, which the barrier for electrons subtracts, is unchecked, as are the density, the permittivity and the bonds.", "properties": {}}, "caveats": ["The potential feels no long-range field, and it sets where the ions near the interface end up, and so the interface's dipole. Melting eight pairs again in r²SCAN moved their mean barriers by up to 0.7 eV, and the standard errors leave that out.", "A stack has a gap if r²SCAN gives it over 0.3 eV at its one k-point. The others are averaged in, and the mean is unsound if they are the majority.", "By our own rule, a cell is partly crystallised if its cations' strongest Bragg peak is over half a perfect crystal's. Glassy ones have 0.15 to 0.4 of it, and some lie between.", "The hybrid's gaps of these glasses can miss those of real films by about 2 eV either way. Silica's is 9.9 eV against a measured 8.9 (Afanas'ev and Stesmans, 2000)."], "this_stack": {"electron_barrier_ev": 1.673, "hole_barrier_ev": 3.375, "r2scan_gap_at_one_k_point_ev": 0.855}, "mean_of_all_stacks": {"electron_barrier_ev": 1.734, "hole_barrier_ev": 3.314, "percent_with_a_gap": 100.0}, "partly_crystallised": false, "strongest_bragg_peak_of_the_cations": 0.235, "mean_atom_of_the_channel_faces": {"bonds_to_insulator_anions": 2.125, "bonds_to_insulator_cations": 0.062, "bonds_along_the_face": 0.0, "share_with_under_four_bonds": 0.0}, "largest_force_left_ev_angstrom": 0.144, "quench_ps": 13.8, "structure_from_learned_potential": {"lattice_angstrom": [[11.361, 0.0, 0.0], [0.0, 11.361, 0.0], [0.0, 0.0, 37.602]], "sites_fractional": [["Ge", 0.9693, 0.9669, 0.3771], ["Ge", 0.2778, 0.2786, 0.3806], ["Ge", 0.9942, 0.5206, 0.3728], ["Ge", 0.2825, 0.7891, 0.3841], ["Ge", 0.4928, 0.0049, 0.3742], ["Ge", 0.7112, 0.2027, 0.3824], ["Ge", 0.5061, 0.4792, 0.3834], ["Ge", 0.7619, 0.7612, 0.3787], ["Ge", 0.1265, 0.3793, 0.3434], ["Ge", 0.3677, 0.1324, 0.3392], ["Ge", 0.1282, 0.8722, 0.3424], ["Ge", 0.3836, 0.6264, 0.3472], ["Ge", 0.6301, 0.3653, 0.3425], ["Ge", 0.8663, 0.1184, 0.3424], ["Ge", 0.6215, 0.8722, 0.3409], ["Ge", 0.8675, 0.6343, 0.3359], ["Ge", 0.9992, 0.2492, 0.3054], ["Ge", 0.2463, 0.0006, 0.3031], ["Ge", 0.004, 0.7529, 0.3018], ["Ge", 0.2526, 0.5044, 0.3053], ["Ge", 0.5008, 0.2515, 0.3026], ["Ge", 0.7468, 0.9974, 0.3026], ["Ge", 0.4982, 0.746, 0.3041], ["Ge", 0.7473, 0.4959, 0.3028], ["Ge", 0.125, 0.125, 0.2644], ["Ge", 0.375, 0.375, 0.2644], ["Ge", 0.125, 0.625, 0.2644], ["Ge", 0.375, 0.875, 0.2644], ["Ge", 0.625, 0.125, 0.2644], ["Ge", 0.875, 0.375, 0.2644], ["Ge", 0.625, 0.625, 0.2644], ["Ge", 0.875, 0.875, 0.2644], ["Ge", 0.0, 0.0, 0.2266], ["Ge", 0.25, 0.25, 0.2266], ["Ge", 0.0, 0.5, 0.2266], ["Ge", 0.25, 0.75, 0.2266], ["Ge", 0.5, 0.0, 0.2266], ["Ge", 0.75, 0.25, 0.2266], ["Ge", 0.5, 0.5, 0.2266], ["Ge", 0.75, 0.75, 0.2266], ["Ge", 0.125, 0.375, 0.1888], ["Ge", 0.375, 0.125, 0.1888], ["Ge", 0.125, 0.875, 0.1888], ["Ge", 0.375, 0.625, 0.1888], ["Ge", 0.625, 0.375, 0.1888], ["Ge", 0.875, 0.125, 0.1888], ["Ge", 0.625, 0.875, 0.1888], ["Ge", 0.875, 0.625, 0.1888], ["Ge", 0.0, 0.25, 0.1511], ["Ge", 0.25, 0.0, 0.1511], ["Ge", 0.0, 0.75, 0.1511], ["Ge", 0.25, 0.5, 0.1511], ["Ge", 0.5, 0.25, 0.1511], ["Ge", 0.75, 0.0, 0.1511], ["Ge", 0.5, 0.75, 0.1511], ["Ge", 0.75, 0.5, 0.1511], ["Ge", 0.125, 0.125, 0.1133], ["Ge", 0.375, 0.375, 0.1133], ["Ge", 0.125, 0.625, 0.1133], ["Ge", 0.375, 0.875, 0.1133], ["Ge", 0.625, 0.125, 0.1133], ["Ge", 0.875, 0.375, 0.1133], ["Ge", 0.625, 0.625, 0.1133], ["Ge", 0.875, 0.875, 0.1133], ["Ge", 0.0054, 0.0039, 0.0735], ["Ge", 0.2526, 0.244, 0.0738], ["Ge", 0.0032, 0.4994, 0.0751], ["Ge", 0.2487, 0.7524, 0.0757], ["Ge", 0.498, 0.0084, 0.0743], ["Ge", 0.7476, 0.2517, 0.0743], ["Ge", 0.5023, 0.5009, 0.0741], ["Ge", 0.7573, 0.7448, 0.0766], ["Ge", 0.1277, 0.3761, 0.0372], ["Ge", 0.3652, 0.1144, 0.0322], ["Ge", 0.1495, 0.8885, 0.0351], ["Ge", 0.3732, 0.6305, 0.0388], ["Ge", 0.6246, 0.3773, 0.0339], ["Ge", 0.8655, 0.1197, 0.0369], ["Ge", 0.644, 0.8851, 0.0426], ["Ge", 0.8853, 0.6288, 0.0373], ["Ge", 0.978, 0.2693, 0.0017], ["Ge", 0.2924, 0.945, 0.9808], ["Ge", 0.0054, 0.7738, 0.0025], ["Ge", 0.2617, 0.4931, 0.9994], ["Ge", 0.4711, 0.2704, 0.998], ["Ge", 0.7767, 0.9539, 0.9936], ["Ge", 0.5035, 0.7743, 0.0099], ["Ge", 0.7801, 0.4873, 0.9984], ["O", 0.0297, 0.202, 0.9596], ["O", 0.2023, 0.5319, 0.9573], ["Ba", 0.4263, 0.376, 0.469], ["Nb", 0.4391, 0.7631, 0.9342], ["O", 0.3102, 0.2532, 0.8162], ["Nb", 0.2774, 0.9684, 0.8837], ["Nb", 0.5753, 0.428, 0.6378], ["O", 0.7848, 0.441, 0.4661], ["O", 0.0858, 0.6272, 0.8938], ["Nb", 0.5499, 0.5429, 0.5476], ["Nb", 0.3127, 0.9092, 0.4604], ["Nb", 0.6222, 0.9996, 0.8135], ["O", 0.9618, 0.2051, 0.7666], ["Ba", 0.7818, 0.7257, 0.6587], ["O", 0.4035, 0.3614, 0.3939], ["Nb", 0.4465, 0.3012, 0.6986], ["Ba", 0.4799, 0.5932, 0.8518], ["O", 0.1553, 0.4876, 0.6798], ["O", 0.3484, 0.6509, 0.9112], ["O", 0.5903, 0.4836, 0.7439], ["O", 0.0451, 0.3509, 0.7206], ["O", 0.9887, 0.2298, 0.4712], ["O", 0.3917, 0.1595, 0.6902], ["O", 0.8446, 0.133, 0.5971], ["O", 0.1638, 0.0679, 0.8742], ["O", 0.8677, 0.8637, 0.3948], ["Nb", 0.1845, 0.4497, 0.7382], ["O", 0.4574, 0.9647, 0.4679], ["O", 0.5339, 0.2444, 0.7433], ["O", 0.703, 0.9625, 0.651], ["Nb", 0.7958, 0.5366, 0.8248], ["Nb", 0.5935, 0.6455, 0.7559], ["O", 0.841, 0.7241, 0.9044], ["O", 0.6372, 0.5565, 0.6558], ["O", 0.7054, 0.3571, 0.6101], ["O", 0.7042, 0.6922, 0.4164], ["O", 0.0473, 0.7174, 0.9608], ["Ba", 0.9995, 0.8244, 0.859], ["Nb", 0.9, 0.0788, 0.7933], ["O", 0.8475, 0.8486, 0.6016], ["O", 0.0178, 0.2537, 0.4055], ["O", 0.3303, 0.374, 0.7306], ["O", 0.927, 0.6146, 0.8331], ["O", 0.7675, 0.2602, 0.7271], ["O", 0.9218, 0.9003, 0.9898], ["O", 0.8376, 0.3748, 0.8452], ["Nb", 0.1756, 0.6795, 0.929], ["O", 0.1314, 0.6598, 0.4928], ["O", 0.3944, 0.1275, 0.8809], ["O", 0.4367, 0.8962, 0.907], ["O", 0.1938, 0.5991, 0.7447], ["O", 0.9596, 0.5855, 0.6443], ["Nb", 0.444, 0.2391, 0.8477], ["O", 0.1912, 0.8332, 0.8985], ["O", 0.2705, 0.5506, 0.8305], ["O", 0.5566, 0.4056, 0.5249], ["O", 0.9541, 0.3281, 0.6439], ["Ba", 0.5865, 0.065, 0.9195], ["Nb", 0.8866, 0.3471, 0.7425], ["O", 0.3245, 0.9106, 0.8361], ["O", 0.2705, 0.5155, 0.44], ["O", 0.5403, 0.3782, 0.8102], ["O", 0.3567, 0.3764, 0.9852], ["O", 0.8868, 0.3826, 0.9809], ["O", 0.4144, 0.4173, 0.6603], ["O", 0.7595, 0.5638, 0.9569], ["Nb", 0.2224, 0.4024, 0.8339], ["O", 0.8354, 0.2221, 0.9024], ["O", 0.8104, 0.6725, 0.4833], ["O", 0.7756, 0.2451, 0.4229], ["O", 0.569, 0.4954, 0.4254], ["O", 0.5064, 0.1187, 0.815], ["Nb", 0.7589, 0.9794, 0.6046], ["Nb", 0.8981, 0.3497, 0.4406], ["O", 0.0203, 0.9786, 0.7934], ["O", 0.4927, 0.4865, 0.5958], ["O", 0.8869, 0.4479, 0.3992], ["Nb", 0.9937, 0.4632, 0.6725], ["O", 0.5014, 0.2226, 0.9559], ["O", 0.9517, 0.9883, 0.909], ["O", 0.1792, 0.6412, 0.5664], ["O", 0.6441, 0.9645, 0.5716], ["O", 0.6474, 0.7374, 0.7212], ["O", 0.0704, 0.6243, 0.4001], ["Ba", 0.2615, 0.2635, 0.9253], ["O", 0.03, 0.0181, 0.4175], ["O", 0.9059, 0.1303, 0.8395], ["O", 0.2807, 0.9162, 0.7635], ["O", 0.7593, 0.9913, 0.7802], ["O", 0.5155, 0.955, 0.7669], ["O", 0.6094, 0.2584, 0.8686], ["O", 0.2419, 0.2253, 0.4239], ["Nb", 0.6285, 0.3359, 0.7726], ["O", 0.5569, 0.8635, 0.8282], ["O", 0.2076, 0.0338, 0.4643], ["Ba", 0.9308, 0.4709, 0.9049], ["O", 0.2722, 0.0276, 0.9419], ["O", 0.3721, 0.3748, 0.8692], ["Ba", 0.5583, 0.8442, 0.5199], ["O", 0.3818, 0.9137, 0.3997], ["Ba", 0.9241, 0.5918, 0.5375], ["O", 0.1476, 0.3898, 0.7854], ["O", 0.8759, 0.4827, 0.7086], ["Nb", 0.2725, 0.6529, 0.5271], ["O", 0.5433, 0.6894, 0.9714], ["Ba", 0.6188, 0.0454, 0.7098], ["Nb", 0.6998, 0.5924, 0.4592], ["O", 0.431, 0.6782, 0.55], ["Nb", 0.8558, 0.2969, 0.6036], ["O", 0.7078, 0.5533, 0.8639], ["Ba", 0.2789, 0.5555, 0.6225], ["O", 0.2838, 0.7871, 0.9621], ["O", 0.7009, 0.049, 0.8549], ["O", 0.699, 0.6432, 0.7936], ["O", 0.9187, 0.3746, 0.5677], ["O", 0.695, 0.5984, 0.5572], ["Nb", 0.9123, 0.115, 0.9318], ["O", 0.3128, 0.812, 0.5009], ["O", 0.3156, 0.5057, 0.516], ["O", 0.4519, 0.7059, 0.7774], ["O", 0.5953, 0.2987, 0.673], ["O", 0.1214, 0.3772, 0.8707], ["O", 0.7224, 0.2193, 0.8011], ["Nb", 0.7647, 0.2291, 0.8524], ["Ba", 0.2041, 0.1313, 0.7686], ["Nb", 0.1351, 0.5867, 0.4471], ["O", 0.453, 0.8988, 0.9812], ["O", 0.7828, 0.0758, 0.9616], ["O", 0.7959, 0.4271, 0.7782], ["Nb", 0.7195, 0.7111, 0.9333], ["O", 0.5944, 0.1038, 0.3966], ["O", 0.5772, 0.6202, 0.491], ["O", 0.2398, 0.7717, 0.4294], ["O", 0.0283, 0.4639, 0.4562], ["Nb", 0.09, 0.1563, 0.4386], ["O", 0.5823, 0.7137, 0.9055], ["O", 0.7135, 0.8563, 0.958], ["Nb", 0.3989, 0.8671, 0.7902]]}, "structure_after_r2scan": {"lattice_angstrom": [[11.361, 0.0, 0.0], [0.0, 11.361, 0.0], [0.0, 0.0, 37.602]], "sites_fractional": [["Ge", 0.9669, 0.9619, 0.3762], ["Ge", 0.2736, 0.2736, 0.3771], ["Ge", 0.9945, 0.5174, 0.3708], ["Ge", 0.2828, 0.7865, 0.3822], ["Ge", 0.4926, 0.0031, 0.3729], ["Ge", 0.7089, 0.2019, 0.3811], ["Ge", 0.4998, 0.4741, 0.3791], ["Ge", 0.7603, 0.7577, 0.3766], ["Ge", 0.125, 0.3783, 0.3418], ["Ge", 0.3663, 0.128, 0.3378], ["Ge", 0.1268, 0.8701, 0.3422], ["Ge", 0.3818, 0.6264, 0.3461], ["Ge", 0.6292, 0.3631, 0.3409], ["Ge", 0.8655, 0.116, 0.3427], ["Ge", 0.6217, 0.8707, 0.3402], ["Ge", 0.8669, 0.6314, 0.335], ["Ge", 0.9973, 0.2471, 0.3047], ["Ge", 0.2443, 0.9975, 0.3021], ["Ge", 0.0031, 0.7515, 0.3011], ["Ge", 0.2521, 0.5038, 0.3042], ["Ge", 0.4995, 0.2493, 0.3015], ["Ge", 0.7469, 0.9971, 0.302], ["Ge", 0.4979, 0.7456, 0.303], ["Ge", 0.7464, 0.4941, 0.3016], ["Ge", 0.125, 0.125, 0.2644], ["Ge", 0.375, 0.375, 0.2644], ["Ge", 0.125, 0.625, 0.2644], ["Ge", 0.375, 0.875, 0.2644], ["Ge", 0.625, 0.125, 0.2644], ["Ge", 0.875, 0.375, 0.2644], ["Ge", 0.625, 0.625, 0.2644], ["Ge", 0.875, 0.875, 0.2644], ["Ge", 0.0, 0.0, 0.2266], ["Ge", 0.25, 0.25, 0.2266], ["Ge", 0.0, 0.5, 0.2266], ["Ge", 0.25, 0.75, 0.2266], ["Ge", 0.5, 0.0, 0.2266], ["Ge", 0.75, 0.25, 0.2266], ["Ge", 0.5, 0.5, 0.2266], ["Ge", 0.75, 0.75, 0.2266], ["Ge", 0.125, 0.375, 0.1888], ["Ge", 0.375, 0.125, 0.1888], ["Ge", 0.125, 0.875, 0.1888], ["Ge", 0.375, 0.625, 0.1888], ["Ge", 0.625, 0.375, 0.1888], ["Ge", 0.875, 0.125, 0.1888], ["Ge", 0.625, 0.875, 0.1888], ["Ge", 0.875, 0.625, 0.1888], ["Ge", 0.0, 0.25, 0.1511], ["Ge", 0.25, 0.0, 0.1511], ["Ge", 0.0, 0.75, 0.1511], ["Ge", 0.25, 0.5, 0.1511], ["Ge", 0.5, 0.25, 0.1511], ["Ge", 0.75, 0.0, 0.1511], ["Ge", 0.5, 0.75, 0.1511], ["Ge", 0.75, 0.5, 0.1511], ["Ge", 0.125, 0.125, 0.1133], ["Ge", 0.375, 0.375, 0.1133], ["Ge", 0.125, 0.625, 0.1133], ["Ge", 0.375, 0.875, 0.1133], ["Ge", 0.625, 0.125, 0.1133], ["Ge", 0.875, 0.375, 0.1133], ["Ge", 0.625, 0.625, 0.1133], ["Ge", 0.875, 0.875, 0.1133], ["Ge", 0.0041, 0.0043, 0.0735], ["Ge", 0.2516, 0.2428, 0.0739], ["Ge", 0.0012, 0.4998, 0.0755], ["Ge", 0.2473, 0.7521, 0.0761], ["Ge", 0.4968, 0.0086, 0.0746], ["Ge", 0.7468, 0.2513, 0.074], ["Ge", 0.5021, 0.4992, 0.0744], ["Ge", 0.7555, 0.7463, 0.0769], ["Ge", 0.1228, 0.372, 0.0376], ["Ge", 0.3635, 0.1127, 0.0319], ["Ge", 0.1411, 0.8825, 0.0351], ["Ge", 0.3683, 0.6254, 0.0393], ["Ge", 0.6205, 0.374, 0.0332], ["Ge", 0.8638, 0.118, 0.0361], ["Ge", 0.6414, 0.886, 0.0423], ["Ge", 0.8795, 0.6266, 0.0375], ["Ge", 0.9726, 0.2682, 0.0011], ["Ge", 0.2826, 0.9413, 0.9832], ["Ge", 0.9953, 0.7705, 0.0031], ["Ge", 0.2584, 0.4856, 0.0005], ["Ge", 0.4677, 0.2657, 0.9975], ["Ge", 0.7721, 0.9578, 0.9934], ["Ge", 0.4995, 0.7695, 0.0128], ["Ge", 0.7751, 0.4853, 0.9994], ["O", 0.0196, 0.2056, 0.9577], ["O", 0.1924, 0.5257, 0.9593], ["Ba", 0.4237, 0.3558, 0.4637], ["Nb", 0.43, 0.7598, 0.938], ["O", 0.2896, 0.2314, 0.8151], ["Nb", 0.2687, 0.9608, 0.8864], ["Nb", 0.543, 0.3958, 0.6308], ["O", 0.7876, 0.4464, 0.4641], ["O", 0.0808, 0.6211, 0.8947], ["Nb", 0.5315, 0.5126, 0.5395], ["Nb", 0.3146, 0.8985, 0.4592], ["Nb", 0.6216, 0.9982, 0.8118], ["O", 0.9311, 0.2071, 0.7522], ["Ba", 0.7383, 0.6981, 0.6542], ["O", 0.4014, 0.3538, 0.3892], ["Nb", 0.4016, 0.2902, 0.693], ["Ba", 0.4427, 0.5881, 0.8542], ["O", 0.1386, 0.4858, 0.6746], ["O", 0.3388, 0.6451, 0.9151], ["O", 0.5637, 0.4855, 0.7468], ["O", 0.0121, 0.3791, 0.7176], ["O", 0.9928, 0.2245, 0.4701], ["O", 0.3267, 0.1537, 0.6934], ["O", 0.8272, 0.1117, 0.5978], ["O", 0.1555, 0.0586, 0.8755], ["O", 0.8655, 0.8588, 0.3941], ["Nb", 0.1596, 0.4545, 0.7347], ["O", 0.462, 0.9444, 0.4655], ["O", 0.4909, 0.2437, 0.7402], ["O", 0.6727, 0.9459, 0.6498], ["Nb", 0.7774, 0.548, 0.8169], ["Nb", 0.5731, 0.65, 0.7537], ["O", 0.8233, 0.7111, 0.9039], ["O", 0.5813, 0.5304, 0.651], ["O", 0.6906, 0.3352, 0.6103], ["O", 0.697, 0.6828, 0.4125], ["O", 0.0346, 0.7131, 0.9611], ["Ba", 0.9849, 0.8178, 0.8623], ["Nb", 0.8919, 0.0914, 0.7862], ["O", 0.8159, 0.8284, 0.601], ["O", 0.0155, 0.2485, 0.4048], ["O", 0.3149, 0.4001, 0.7222], ["O", 0.9068, 0.6174, 0.8331], ["O", 0.7184, 0.2582, 0.725], ["O", 0.9138, 0.8962, 0.9891], ["O", 0.804, 0.3885, 0.8423], ["Nb", 0.1663, 0.6724, 0.9314], ["O", 0.141, 0.6429, 0.4902], ["O", 0.3834, 0.1196, 0.8818], ["O", 0.4308, 0.8904, 0.9101], ["O", 0.148, 0.6021, 0.7437], ["O", 0.9389, 0.5905, 0.6443], ["Nb", 0.4246, 0.2266, 0.8458], ["O", 0.1813, 0.8262, 0.9003], ["O", 0.2458, 0.5343, 0.8268], ["O", 0.5541, 0.3717, 0.5197], ["O", 0.9491, 0.329, 0.6347], ["Ba", 0.5826, 0.0622, 0.9171], ["Nb", 0.8439, 0.3508, 0.7346], ["O", 0.3254, 0.8974, 0.8402], ["O", 0.271, 0.5015, 0.4358], ["O", 0.5027, 0.3575, 0.8075], ["O", 0.3548, 0.3736, 0.9845], ["O", 0.8791, 0.3801, 0.9813], ["O", 0.3751, 0.3801, 0.6494], ["O", 0.7495, 0.5604, 0.958], ["Nb", 0.203, 0.3846, 0.8308], ["O", 0.8215, 0.226, 0.8983], ["O", 0.769, 0.681, 0.4825], ["O", 0.7729, 0.2451, 0.4221], ["O", 0.5645, 0.4858, 0.421], ["O", 0.488, 0.0985, 0.8154], ["Nb", 0.7337, 0.9626, 0.604], ["Nb", 0.9037, 0.3417, 0.4376], ["O", 0.019, 0.0012, 0.7856], ["O", 0.4728, 0.4529, 0.588], ["O", 0.8885, 0.4404, 0.3966], ["Nb", 0.9777, 0.4583, 0.6667], ["O", 0.4923, 0.2141, 0.9552], ["O", 0.938, 0.9947, 0.9076], ["O", 0.1889, 0.6264, 0.5646], ["O", 0.6212, 0.9503, 0.5705], ["O", 0.5969, 0.7261, 0.7132], ["O", 0.07, 0.6211, 0.3982], ["Ba", 0.2538, 0.2561, 0.9264], ["O", 0.0273, 0.0142, 0.4168], ["O", 0.8972, 0.1584, 0.831], ["O", 0.2807, 0.9182, 0.7666], ["O", 0.7578, 0.9916, 0.778], ["O", 0.5192, 0.9453, 0.7661], ["O", 0.5913, 0.2528, 0.8655], ["O", 0.2396, 0.2197, 0.4207], ["Nb", 0.5923, 0.329, 0.7689], ["O", 0.5639, 0.8626, 0.8287], ["O", 0.2121, 0.0289, 0.462], ["Ba", 0.9155, 0.4734, 0.9006], ["O", 0.2621, 0.0211, 0.9434], ["O", 0.3472, 0.3617, 0.867], ["Ba", 0.5784, 0.8171, 0.5163], ["O", 0.3801, 0.9109, 0.398], ["Ba", 0.8966, 0.5484, 0.5234], ["O", 0.1423, 0.3736, 0.7797], ["O", 0.8286, 0.4593, 0.6956], ["Nb", 0.2811, 0.6431, 0.5257], ["O", 0.5407, 0.6879, 0.9737], ["Ba", 0.6002, 0.0477, 0.7068], ["Nb", 0.6847, 0.5805, 0.4548], ["O", 0.4322, 0.6717, 0.5487], ["Nb", 0.8392, 0.2765, 0.5991], ["O", 0.666, 0.5725, 0.8487], ["Ba", 0.281, 0.5666, 0.6225], ["O", 0.271, 0.7829, 0.9642], ["O", 0.7033, 0.0531, 0.8521], ["O", 0.7106, 0.6588, 0.7799], ["O", 0.8849, 0.342, 0.559], ["O", 0.6757, 0.5704, 0.5503], ["Nb", 0.8993, 0.1234, 0.9296], ["O", 0.3084, 0.8035, 0.4997], ["O", 0.339, 0.4972, 0.5143], ["O", 0.441, 0.7069, 0.7816], ["O", 0.5512, 0.2672, 0.6689], ["O", 0.0948, 0.366, 0.8657], ["O", 0.6942, 0.2189, 0.7978], ["Nb", 0.7486, 0.2354, 0.8484], ["Ba", 0.2006, 0.1296, 0.7593], ["Nb", 0.1403, 0.5791, 0.4441], ["O", 0.4413, 0.8892, 0.9836], ["O", 0.7757, 0.0808, 0.9606], ["O", 0.7734, 0.4274, 0.7733], ["Nb", 0.707, 0.7089, 0.9356], ["O", 0.5918, 0.1036, 0.3956], ["O", 0.555, 0.5881, 0.4857], ["O", 0.2441, 0.7618, 0.4279], ["O", 0.0268, 0.4596, 0.4541], ["Nb", 0.0934, 0.1479, 0.438], ["O", 0.5705, 0.7028, 0.908], ["O", 0.7057, 0.8593, 0.9576], ["Nb", 0.3989, 0.8706, 0.7934]]}, "definitions": "The barrier for holes is the channel's valence edge less the insulator's, and that for electrons is the insulator's conduction edge less the channel's. By our own rule, the glass's valence edge passes over one filled level for every 20 anions, which in oxides usually puts it 0.2 to 0.7 eV under the highest, and with nitrogen can put it further. Its conduction edge passes over up to as many empty levels that are spread over fewer than ten atoms.", "run_times": ["r²SCAN and HSE06 on the channel's crystal in our DFT code (8 atoms): 44 s on 16 vCPUs (Intel Xeon).", "melt, quench and vibrations of the glass with PET-MAD, 6 runs (97 atoms): 1,991 to 2,211 s each on 4 vCPUs (AMD EPYC).", "r²SCAN relaxation of the glass in our DFT code, 6 runs (97 atoms): 237 to 617 s each on 16 vCPUs (AMD EPYC, Intel Xeon).", "levels of the glass in our DFT code, once with HSE06 and twice with dielectric-dependent PBE0, 6 runs (97 atoms): 329 to 655 s each on 16 vCPUs (AMD EPYC, Intel Xeon).", "melt and quench of the insulator on the channel with PET-MAD, 10 runs (226 atoms): 561 to 2,130 s each on 16 vCPUs (AMD EPYC, Intel Xeon).", "r²SCAN relaxation of the stack in our DFT code, 10 runs (226 atoms): 341 to 716 s each on 16 vCPUs (AMD EPYC, Intel Xeon)."]}